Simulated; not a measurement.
{"formula": "YBiSe3", "space_group": "P2_1/m", "property": "point defect", "of": {"defect": "N on Se's site", "site": ["Se", "2e", 0.9761, 0.25, 0.6638]}, "method": {"name": "r²SCAN+rVV10 supercell at one k-point, searched from several starting structures in PBEsol, corrected for its size, and set against HSE06's band edges", "program": "VASP 6.6.1, with our DFT code for the band edges and the permittivity, and pydefect 0.10.1 for the correction", "known_error": "Twenty-four acceptors' levels were 0.26 eV from measured ones on average, and mostly too deep; formation energies were 0.5 eV off for Schottky and Frenkel pairs, nearly all in halides, and a like calculation of neutral oxygen vacancies was 0.8 eV off."}, "notes": ["N₂ is taken as no richer than at 1000 K and 1 bar, and all else is at 0 K.", "The remaining notes are on the crystal's structure and ground state.", "Without spin–orbit coupling, the gap in r²SCAN+rVV10 of a compound of Pb, Bi or Po can be far wider than the real one, as it is in PbTe and Bi₂Te₃.", "With spin–orbit coupling a gap in r²SCAN+rVV10 is usually too narrow, so it needn't be nearer the real one than the gap without."], "caution": "Some of these results are doubtful; see the notes after them.", "structure": {"cell": {"a": 7.117, "b": 4.118, "c": 10.389, "beta": 100.81}, "sites": [["Y", "2e", 0.235, 0.25, 0.4784], ["Bi", "2e", 0.3505, 0.25, 0.8555], ["Se", "2e", 0.5559, 0.25, 0.3531], ["Se", "2e", 0.748, 0.25, -0.0154], ["Se", "2e", 0.9761, 0.25, 0.6638]], "relaxed_in": "r²SCAN+rVV10", "starting_structure": "a calculated one from the Alexandria database"}, "values": {"host_band_gap_eV": 1.92, "stable_charges": [1, -1], "further_charges_may_be_stable": true, "transition_levels": [{"charges": "+1/-1", "above_valence_band_eV": 0.08, "below_conduction_band_eV": 1.84}], "formation_energy_with_fermi_level_at_valence_band_top_eV": {"+1": 2.9, "-1": 3.07}, "formation_energy_with_fermi_level_in_mid_gap_eV": 2.11, "growth_for_these_energies": {"favours_the_defect": "most", "chemical_potentials_from_elements_at_0_K_eV": {"N": -1.03, "Se": -0.73}, "in_equilibrium_with": ["the phases into which the crystal would decompose, in its place", "elemental Bi", "N₂ gas at 1000 K and 1 bar", "solid Bi₂Se₃ from the Materials Project"]}}, "ground_state": {"method": "r²SCAN+rVV10", "program": "our DFT code", "energy_above_hull_meV_per_atom": 36, "magnetic_order": "none"}, "notes_on_the_results": {"notes": ["Charges from +1 to −1 were calculated, in a supercell of 50 atoms whose images lie 10.9 Å apart. There, at one mean-value k-point, away from Γ, VASP relaxed twelve defect structures with PBEsol, and then, with r²SCAN+rVV10, the best at each charge that the defect held. A relaxation stops, often at its first step in the second functional, once it is predicted to gain under 4 meV more in the first or 8 meV in the second, and that gain is counted. One that runs out of steps may have up to 50 meV left. The size correction (after Kumagai and Oba) uses a static permittivity of 12 to 38 by axis. Of three sites it is on the one that is lowest at a charge of −1, by 0.46 and 0.69 eV in PBEsol. Its other charges were started only there, and on another site its levels may differ.", "Aligned by the mean electrostatic potential, HSE06's valence-band top lies 0.17 eV below r²SCAN+rVV10's, and its conduction-band bottom 0.11 eV above r²SCAN+rVV10's, whose gap is 1.64 eV with the supercell's settings. These values leave out spin–orbit coupling, which narrows the ground state's gap by 0.78 eV. Unless it is said below, a deep level stays put while those edges move, so its depth changes by that edge's shift.", "The level (+1/−1) takes more than one electron at once, but there the charge 0 lies 0.07 eV higher by a hydrogen-like estimate, so near that a negative U isn't shown.", "At a charge of −1, it has 3 Y at 2.15 to 2.18 Å, where Se had 3 Y at 2.80 to 2.90 Å and 1 Bi at 3.01 Å (of which 1 Bi is now 3.45 Å away), and lies 0.8 Å off the site. At a charge of +1, it has 1 Se at 1.97 Å and 3 Y at 2.28 to 2.44 Å, where Se had 3 Y at 2.80 to 2.90 Å and 1 Bi at 3.01 Å (of which 1 Bi is now 4.65 Å away), and lies 1.7 Å off the site.", "These energies put the crystal 36 meV per atom above its competing phases of other formulas, so it is taken as level with them, which narrows the chemical potentials' range or fixes them.", "The level (+1/−1) lies so near the valence-band top that the charge +1 may not be stable. Only the nearest neighbours are listed, so longer bonds may be left out."]}, "run_times": {"this_property": ["Our DFT code, r²SCAN single point, 2 runs (10 atoms): 10 s (36 k-points) and 18 s (144 k-points) on 4 vCPUs (AMD EPYC).", "Our DFT code, r²SCAN single point with band energies (10 atoms, 36 k-points, bands at 89 k-points): 8 s on 16 vCPUs (AMD EPYC).", "Our DFT code, r²SCAN single point with band energies, 2 runs (10 atoms, 36 k-points): 14 s (bands at 19 k-points) and 16 s (bands at 41 k-points) on 4 vCPUs (AMD EPYC).", "Our DFT code, HSE06 single point with band energies (10 atoms, 36 k-points, bands at 5 k-points): 2.4 min on 16 vCPUs (AMD EPYC).", "Our DFT code, r²SCAN single point with band energies (10 atoms, 72 k-points, bands at 4 k-points): 16 s on 4 vCPUs (AMD EPYC).", "Our DFT code, r²SCAN DFPT Γ-point phonons, permittivity and Born charges with their ground state (10 atoms, 48 k-points, further k-points of its own for the field's response): 1.7 min on 16 vCPUs (AMD EPYC).", "pydefect, finite-size charge corrections, 14 runs: 2 to 4 s each on 4 vCPUs (AMD EPYC), summing to 45 s.", "Its runs, timed or not, include those on the perfect crystal, and any on an element, but not those behind its hull of competing phases."]}}